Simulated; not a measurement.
{"formula": "C4H14CdCl2N2O5S", "space_group": "P2_1", "property": "refractive index and optical absorption", "method": {"name": "r²SCAN+rVV10 by independent particles, moved to HSE06's gap, without excitons, local fields, phonons or spin–orbit coupling", "program": "dft", "known_error": "In our tests on 54 crystals with direct gaps over 1.2 eV, it missed the refractive index measured below the gap by 3% on average, while Abbe numbers were about a quarter too high, and absorption near the edge was often only half the measured."}, "notes": ["Local fields would lower the index and the absorption most for light polarised perpendicular to its chains.", "The remaining notes are on the crystal's structure and ground state.", "The gap in r²SCAN+rVV10 is typically 20 to 30% too narrow, by our tests."], "values": {"refractive_index_at_long_wavelengths": 1.63, "electronic_permittivity": 2.67, "refractive_index_at_589_nm": 1.65, "refractive_index_at_589_nm_by_polarisation": {"at 26° from a": 1.62, "along b": 1.66, "at 51° from c": 1.66}, "birefringence_at_long_wavelengths": 0.037, "birefringence_at_589_nm": 0.04, "abbe_number": 58, "onset_of_direct_absorption_at_1_per_μm_eV": 6.41, "onset_above_band_gap_eV": 0.49, "onset_of_direct_absorption_at_10_per_μm_eV": 6.91, "direct_absorption_at_589_nm_per_μm": 0, "efficiency_of_an_ideal_solar_cell_0.5_μm_thick_by_direct_absorption_percent": 0.0}, "structure": {"cell": {"a": 9.156, "b": 7.364, "c": 9.291, "beta": 115.18}, "sites": [["N", "2a", 0.0345, 0, 0.1652], ["N", "2a", 0.2645, 0.1473, 0.461], ["H", "2a", 0.0776, 0.5065, 0.931], ["H", "2a", 0.062, 0.6108, 0.6862], ["H", "2a", 0.0636, 0.371, 0.6947], ["H", "2a", 0.0865, 0.8771, 0.1562], ["H", "2a", 0.0669, 0.2808, 0.1597], ["H", "2a", 0.1475, 0.9821, 0.5645], ["H", "2a", 0.1362, 0.5478, 0.3531], ["H", "2a", 0.219, 0.551, 0.5381], ["H", "2a", 0.1616, 0.1502, 0.0622], ["H", "2a", 0.2076, 0.2676, 0.4688], ["H", "2a", 0.2385, 0.8658, 0.4561], ["H", "2a", 0.3764, 0.1402, 0.5589], ["H", "2a", 0.3678, 0.0401, 0.3168], ["H", "2a", 0.3621, 0.2801, 0.3214], ["Cd", "2a", 0.5014, 0.905, 0.0077], ["C", "2a", 0.0082, 0.9915, 0.3128], ["C", "2a", 0.137, 0.1582, 0.1668], ["C", "2a", 0.1673, 0.9844, 0.4573], ["C", "2a", 0.2942, 0.1568, 0.3156], ["O", "2a", 0.1348, 0.4903, 0.4479], ["O", "2a", 0.1387, 0.6482, 0.1802], ["O", "2a", 0.2952, 0.4915, 0.0678], ["O", "2a", 0.3294, 0.8173, 0.1191], ["O", "2a", 0.4237, 0.6024, 0.3408], ["S", "2a", 0.3015, 0.6405, 0.1795], ["Cl", "2a", 0.2974, 0.1499, 0.8364], ["Cl", "2a", 0.3822, 0.6636, 0.7777]], "relaxed_in": "r²SCAN+rVV10", "starting_structure": "a measured one from the Crystallography Open Database"}, "ground_state": {"method": "r²SCAN+rVV10", "program": "dft", "energy_above_hull_meV_per_atom": 116, "magnetic_order": "none"}, "notes_on_the_results": {"notes": ["Every transition is moved up by 0.90 eV, which makes the least direct gap 5.93 eV, as in HSE06. That is also its band gap.", "The transition across r²SCAN+rVV10's least direct gap, at Γ, is forbidden or nearly so: its Kane energy 2|p|²/m is under 0.01 eV. The first transition at that point whose mean Kane energy is 1 eV or more lies 0.94 eV higher.", "Direct absorption that is under 1 per μm, but can still matter in a thick piece, begins at the least direct gap of 5.93 eV.", "Some polarisation reaches 1 per μm at 6.35 eV, and at 6.55 eV all of them do, a spread of 0.20 eV. The first polarisation lies at 38° from a and the last at 13° from c, 89° apart.", "Up to 13 eV, the mean ε₂, smoothed, has peaks of 1.6 at 7.2 eV and 2.3 at 8.6 eV.", "The onsets share the error of HSE06's gap. In our tests on crystals other than halides to which it gave 4 to 6 eV, HSE06 missed 14 measured band gaps by 0.4 eV on average, nearly always too narrow, and 28 edges of absorption by as much, either way."]}, "run_times": {"this_property": ["HSE06 single point with band energies (58 atoms, 12 k-points, bands at 4 k-points): 50 s on 32 vCPUs (AMD EPYC).", "r²SCAN+rVV10 single point with independent-particle optics, 2 runs (58 atoms, 36 k-points): 44 s (1 k-point for the optics, 94 empty bands) and 8.9 min (139 empty bands) on 16 vCPUs (AMD EPYC).", "Together these used 3.0 vCPU-hours."]}}